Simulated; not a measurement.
{"formula": "K3TeO3F3", "space_group": "R3", "property": "band gap under pressure", "method": {"name": "r²SCAN, from cells of slightly less and more volume with the shape and atoms relaxed, at 0 K", "program": "dft", "known_error": "In our tests of r²SCAN on nine mostly stiff crystals without moments, the gap's dE/d ln V was on average 1.0 eV from the measured one and its dE/dP 7 meV per GPa, though a soft crystal's error per GPa can be many times that."}, "notes": ["The slopes leave out spin–orbit coupling, which can change them.", "The remaining notes are on the crystal's structure and ground state.", "The gap in r²SCAN is typically 20 to 30% too narrow, by our tests."], "values": {"gap_slope_with_pressure_meV_per_GPa": 83.4, "gap_slope_with_log_volume_eV": -2.95, "least_direct_gap_slope_with_log_volume_eV": -3.06, "hydrostatic_bulk_modulus_GPa": 35.4}, "structure": {"cell": {"a": 6.275, "c": 15.054}, "sites": [["K", "3a", 0, 0, 0], ["K", "3a", 0, 0, 0.2341], ["K", "3a", 0, 0, 0.4956], ["Te", "3a", 0, 0, 0.7473], ["O", "9b", 0.0407, 0.4463, 0.4658], ["F", "9b", 0.1373, 0.7273, 0.3207]], "relaxed_in": "r²SCAN", "starting_structure": "a calculated one from the Open Quantum Materials Database"}, "ground_state": {"method": "r²SCAN", "program": "dft", "energy_above_hull_meV_per_atom": 0, "band_gap_eV": 3.55, "band_gap_with_spin_orbit_eV": 3.55, "magnetic_order": "none"}, "notes_on_the_results": {"notes": ["With 2% less and more volume (steps of 0.02 in ln V), and the shape and atoms relaxed, the pressure changes by +0.75 and −0.67 GPa, which is a bulk modulus of 35.4 GPa. Each 1% of volume changes a by 0.19% and c by 0.62%.", "The r²SCAN gap changes by +61 meV when squeezed and by −57 meV when stretched, so dE/d ln V is −2.95 eV and dE/dP is 83.4 meV per GPa.", "The least direct gap changes by +63 meV when squeezed and by −59 meV when stretched, so its dE/d ln V is −3.06 eV and its dE/dP is 86.5 meV per GPa."]}, "run_times": {"this_property": ["r²SCAN relaxation in a fixed cell, 7 runs (10 atoms, 6×6×6 k-mesh): from 10 s (1 step) to 30 s (6 steps) on 16 vCPUs (Intel Xeon), summing to 1.8 min.", "r²SCAN single point with band energies, 3 runs (10 atoms, 4×4×4 k-mesh, bands at 45 k-points): 23 to 26 s each on 4 vCPUs (Intel Xeon), summing to 72 s.", "Together these used 33 vCPU-minutes."]}}